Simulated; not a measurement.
{"formula": "Ho8Rh5C12", "space_group": "C2/m", "property": "Bader charges", "method": {"name": "r²SCAN, with Bader's analysis of the density", "program": "our DFT code", "known_error": "In our tests on ten compounds of lanthanides with 4f in the core, our DFT code's charge on the lanthanide was 0.03 to 0.08 e higher than VASP's, and no other element's differed by more."}, "notes": ["Sites are numbered by element in the order of the structure's list, and are given only where an element's atoms differ by 0.05 e or more.", "A Bader charge is not an oxidation state: in a salt it's usually smaller, and in an alloy it also counts how the atoms share the space.", "Our own script averages the atoms' charges, and gives any maximum of the density on a bond between two like atoms of a non-metal or metalloid to those atoms.", "Electrons between the atoms, as in an electride, count as an atom's unless the density has a maximum there.", "The remaining notes are on the crystal's structure and ground state.", "Ho is calculated as trivalent, with its 4f electrons held in the core, so their moment and levels are left out. Its PAW file is pslibrary's, regenerated with an added f projector that was set by agreement with VASP."], "values": {"mean_charges_e": {"Ho": 1.77, "Rh": -0.59, "C": -0.94}, "charges_of_unlike_sites_e": {"Ho1": 1.8, "Ho2": 1.8, "Ho3": 1.74, "Ho4": 1.74, "Rh1": -0.52, "Rh2": -0.51, "Rh3": -0.7, "C1": -0.93, "C2": -0.75, "C3": -0.97, "C4": -0.75, "C5": -1.13, "C6": -1.08}, "mean_basin_volumes_Å3": {"Ho": 14.5, "Rh": 19.9, "C": 11.8}}, "structure": {"cell": {"a": 27.748, "b": 3.513, "c": 7.335, "beta": 93.94}, "sites": [["Ho", "4i", 0.2936, 0, 0.8829], ["Ho", "4i", 0.3003, 0, 0.3916], ["Ho", "4i", 0.412, 0, 0.1729], ["Ho", "4i", 0.4531, 0, 0.707], ["Rh", "2a", 0, 0, 0], ["Rh", "4i", 0.1096, 0, 0.4896], ["Rh", "4i", 0.1163, 0, 0.1254], ["C", "4i", 0.0229, 0, 0.7543], ["C", "4i", 0.048, 0, 0.6127], ["C", "4i", 0.1589, 0, 0.8761], ["C", "4i", 0.1682, 0, 0.3452], ["C", "4i", 0.2073, 0, 0.869], ["C", "4i", 0.2163, 0, 0.3663]], "relaxed_in": "r²SCAN", "starting_structure": "a calculated one from the Materials Project"}, "ground_state": {"method": "r²SCAN", "program": "our DFT code", "energy_above_hull_meV_per_atom": 11, "magnetic_order_without_4f_moments": "none"}, "run_times": {"this_property": ["Our DFT code, r²SCAN single point with Bader charges (25 atoms, 315 k-points): 37 s on 16 vCPUs (AMD EPYC)."]}}